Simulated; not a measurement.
{"formula": "LiNpCl6", "space_group": "C2/m", "property": "electric field gradients and quadrupole couplings", "method": {"name": "r²SCAN+rVV10", "program": "dft", "known_error": "In our tests on 74 crystals, none a known magnet or with a U, 83 quadrupole couplings lay typically 10% from the measured ones, but small ones can be far off, and in four salts with nearly degenerate d orbitals Fe's Mössbauer splittings were mostly 1.6 to 3 times too large."}, "notes": ["The gradients are for atoms at rest. Vzz is the tensor's principal value of largest size. A coupling is the size of eQVzz/h, for the isotope's tabulated quadrupole moment Q (Stone, IAEA, INDC(NDS)-0833, 2021). A site's number counts its element's sites in the structure's order.", "Spin–orbit coupling is left out, which can move the gradients at and beside Np. In our tests it moved some heavy elements' by next to nothing, and Bi's in Bi₂Se₃ by over half.", "The gradients are those of the magnetic state, whose order, uneven filling of the orbitals or slight distortion can give a site a gradient or an asymmetry that the structure's symmetry forbids. Where it makes a site's atoms differ, the largest is given. An NQR line leaves out the hyperfine field of that order, which would split it.", "The remaining notes are on the crystal's structure and ground state.", "A partly filled 5f shell has several states in r²SCAN, and a calculation can end in one that is up to 0.1 eV per atom above the lowest, with another gap and another ranking of the magnetic orders.", "The ground state's moments on neptunium are the spins alone, without the orbital moments that spin–orbit coupling brings. The real moments on neptunium, and their order, may be quite different, or they may vanish.", "r²SCAN puts the filled 5f levels of neptunium too high and the empty ones too low, so the real gap may be much wider than r²SCAN's, as it was by 1.5 to 2 eV in our tests of three dioxides.", "With spin–orbit coupling a gap in r²SCAN+rVV10 is usually too narrow, so it needn't be nearer the real one than the gap without.", "r²SCAN+rVV10 can choose the wrong magnetic order, or give one to a crystal that really has none."], "values": {"sites": {"Li": {"Vzz_1e21_V_per_m2": 0.081, "asymmetry": 0.17, "isotope": "7Li", "quadrupole_coupling_size_MHz": 0.078, "highest_NQR_line_MHz": 0.039}, "Np": {"Vzz_1e21_V_per_m2": null}, "Cl1": {"Vzz_1e21_V_per_m2": 7.58, "asymmetry": 0.18, "Vzz_axis": "along its bonds to Li and Np", "isotope": "35Cl", "quadrupole_coupling_size_MHz": 15.0, "highest_NQR_line_MHz": 7.53}, "Cl2": {"Vzz_1e21_V_per_m2": 5.89, "asymmetry": 0.64, "Vzz_axis": "towards a neighbouring Np", "isotope": "35Cl", "quadrupole_coupling_size_MHz": 11.6, "highest_NQR_line_MHz": 6.2}}}, "structure": {"cell": {"a": 6.37, "b": 10.867, "c": 6.299, "beta": 109.03}, "sites": [["Li", "2a", 0, 0, 0], ["Np", "2d", 0, 0.5, 0.5], ["Cl", "4i", 0.2554, 0, 0.7403], ["Cl", "8j", 0.2509, 0.3412, 0.752]], "relaxed_in": "r²SCAN+rVV10", "starting_structure": "a calculated one from the Alexandria database"}, "ground_state": {"method": "r²SCAN+rVV10", "program": "dft", "energy_above_hull_meV_per_atom": 22, "magnetic_order": "antiferromagnetic"}, "notes_on_the_results": {"notes": ["In 10²¹ V/m², Vzz comes out as −7.39 (asymmetry 0.75) at Np. That isn't given as a value, since the f shell may be partly filled, and this calculation can't be relied on for which of its orbitals are filled.", "By Löwdin's projections, Cl1's p orbital along the axis of Vzz holds 1.67 electrons, and the two across it 1.81 each on average; Cl2's p orbital along the axis of Vzz holds 1.67 electrons, and the two across it 1.82 each on average. These counts move charge from anions to cations, so they compare only between sites with like neighbours, and to about 0.03 electron. In our tests an imbalance of under 0.2 electron followed the gradient poorly."]}, "run_times": {"this_property": ["r²SCAN+rVV10 single point with electric field gradients (16 atoms, 108 k-points, spin-polarised): 1.9 min on 16 vCPUs (Intel Xeon).", "r²SCAN+rVV10 single point (16 atoms, 108 k-points, spin-polarised): 1.7 min on 16 vCPUs (Intel Xeon).", "Together these used 58 vCPU-minutes."]}}